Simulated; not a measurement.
{"formula": "YFe2", "space_group": "Fd-3m", "property": "relaxed structure and ground state", "method": {"name": "rev-vdW-DF2", "program": "VASP 6.6.1", "in_general": "The crystal is relaxed with density functional theory in VASP, a plane-wave PAW code, using rev-vdW-DF2, a nonlocal van der Waals functional, with spin. DFT starts from a learned potential's guess (PET-MAD or PET-OMat) where that lies near the starting structure, and from the starting structure too where the guess goes far. A few collinear magnetic orders are tried wherever a moment survives, and the relaxation keeps the starting symmetry unless such an order lowers it. All this is at 0 K, for perfectly ordered crystals, without zero-point energy, spin–orbit coupling or a Hubbard U. VASP gives the energies, forces and stresses, and our own optimiser moves the atoms and the cell, with the stress corrected for the finite cutoff.", "caveats": ["This functional's exchange is a GGA's, which makes a magnetic insulator's gap far too narrow, or closes it. In our test rev-vdW-DF2 gave NiCl₂ 1.0 eV, where HSE06 gave 4.2."]}, "notes": ["This functional's exchange is a GGA's, which makes a magnetic insulator's gap far too narrow, or closes it. In our test rev-vdW-DF2 gave NiCl₂ 1.0 eV, where HSE06 gave 4.2."], "structure": {"origin_choice": 2, "cell": {"a": 7.197}, "sites": [["Y", "8a", 0.125, 0.125, 0.125], ["Fe", "16d", 0.5, 0.5, 0.5]], "relaxed_in": "rev-vdW-DF2", "starting_structure": "a calculated one from the Materials Project", "before_relaxation": {"space_group": "Fd-3m", "origin_choice": 2, "cell": {"a": 7.349}, "sites": [["Y", "8a", 0.125, 0.125, 0.125], ["Fe", "16d", 0.5, 0.5, 0.5]]}}, "values": {"volume_Å3_per_atom": 15.53, "density_g_per_cm3": 7.15, "formation_energy_eV_per_atom": -0.097, "band_gap_eV": 0.0, "magnetic_order": "ferromagnetic", "net_spin_moment_μB_per_formula_unit": 2.93, "largest_atomic_spin_moment_μB": 1.78}, "notes_on_the_results": {"notes": ["Relaxed YFe₂: space group Fd-3m, 6 atoms in the primitive cell, 15.53 Å³ per atom, 7.15 g/cm³", "Neighbours: Y has 12 Fe at 2.98 Å and 4 Y at 3.12 Å. Fe has 6 Fe at 2.54 Å and 6 Y at 2.98 Å [icosahedron].", "Formation energy: −0.097 eV per atom, from hcp Y (space group P6_3/mmc) and ferromagnetic bcc Fe (space group Im-3m).", "Magnetism: ferromagnetic, with a net moment of 2.93 μB per formula unit (μ₀M = 0.734 T). The moments within atomic spheres, whose radii are about 0.4 of each atom's shortest bond and so grow with it, are Y −0.28, Fe 1.78 μB. The opposed moments on Y are too small to count in the order's name, and over 0.5 μB they would make it ferrimagnetic.", "This is the lowest state found from 11 collinear starts. On the structure relaxed from parallel spins, rougher runs with fewer k-points give the states these energies in meV per Fe, by the share of Fe–Fe pairs that are opposed: parallel, 0; 1/4 at 2.54 Å and half at 4.41 Å, +84; 1/3 at 2.54 Å and 2/3 at 4.41 Å, +105; 2/3 at 2.54 Å and 2/3 at 4.41 Å (1.3 μB on Fe), +162. With each relaxed and with the full k-points, the best other state lies 81 meV per Fe higher. The list leaves out further states, from +184 up.", "Band gap (rev-vdW-DF2): none, so it is a metal. The density of states at the Fermi level, averaged over about 0.1 eV, is 1.02 per eV per atom. Its spin polarisation is 14%, in favour of the majority spin."]}, "run_times": {"this_calculation": ["VASP, rev-vdW-DF2 single point, 16 runs: from 39 s (6 atoms, 7×7×7 k-mesh, light settings) to 10 min (12 atoms, 256 k-points, spin-polarised) on 16 vCPUs, summing to 45 min.", "The learned potential PET-OMat, finite-difference Hessian to precondition DFT's relaxation, 2 runs: 9 s (6 atoms) and 13 s (12 atoms) on 4 vCPUs (AMD EPYC).", "VASP, rev-vdW-DF2 relaxation, 2 runs (spin-polarised): 3.4 min (6 atoms, 6×6×6 k-mesh, 2 steps) and 38 min (12 atoms, 108 k-points, 10 steps) on 16 vCPUs (AMD EPYC).", "VASP, rev-vdW-DF2 single point with band energies (6 atoms, 8×8×8 k-mesh, bands at 68 k-points, spin-polarised): 3.1 min on 16 vCPUs (AMD EPYC).", "Together these used 24 vCPU-hours."]}}